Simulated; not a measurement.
{"material": "amorphous Ge₃₇Ga₆Te₅₇", "nominal_atomic_percent": {"Ga": 6.0, "Ge": 37.0, "Te": 57.0}, "how_its_cells_were_made": "A learned potential (a NEP) cooled 6 melts of about 100 atoms (starting temperature 1200 K) at 0.7 to 2.1 K/ps, under 0.3 GPa, and another, PET-MAD, annealed them. VASP, in r²SCAN+rVV10 without spin, then relaxed each glass's atoms and volume at 0 K. The melts were cooled under a load, which was chosen to bring six trial glasses near their measured densities. So fast a quench leaves more disorder than a real glass has, and the composition may really crystallise or unmix.", "remarks": ["Some of these results are doubtful; see the notes after them."], "cell": "Number 2 of 5. One cell's values scatter about the glass's.", "atoms_in_the_cell": {"Ga": 6, "Ge": 37, "Te": 57}, "structure": {"method": "A learned potential's quench, last relaxed in r²SCAN+rVV10 by our DFT code.", "cubic_cell_side_angstrom": 14.613, "positions_angstrom": {"Ga": [[8.62, 2.78, 2.1], [1.7, 13.15, 8.4], [2.5, 4.4, 10.13], [5.19, 0.88, 0.77], [10.98, 10.96, 2.33], [7.69, 10.49, 2.55]], "Ge": [[9.97, 2.28, 13.26], [0.8, 8.03, 9.45], [1.54, 11.16, 11.41], [8.69, 12.47, 6.12], [3.27, 1.13, 3.48], [9.83, 8.33, 5.31], [4.73, 9.04, 13.86], [11.94, 2.72, 4.27], [5.07, 11.65, 10.65], [7.38, 8.14, 6.21], [11.57, 3.83, 14.4], [2.78, 3.73, 14.15], [14.57, 4.01, 6.85], [11.5, 9.27, 13.31], [4.46, 13.17, 6.47], [14.24, 8.8, 1.92], [14.07, 6.59, 12.82], [5.74, 5.87, 8.58], [9.05, 1.16, 9.08], [5.2, 5.46, 5.3], [14.23, 2.59, 12.51], [5.36, 0.56, 11.15], [12.97, 13.66, 9.01], [12.69, 5.91, 7.48], [3.62, 12.1, 4.31], [0.07, 0.2, 5.39], [1.21, 9.51, 0.21], [10.03, 10.06, 8.52], [12.5, 3.27, 10.53], [11.7, 1.97, 6.72], [8.05, 10.41, 12.68], [8.73, 4.53, 5.99], [3.02, 6.6, 2.11], [12.26, 1.63, 1.29], [8.92, 12.73, 12.03], [5.48, 4.5, 14.12], [3.65, 8.74, 3.45]], "Te": [[0.16, 5.52, 10.33], [0.19, 2.89, 4.46], [2.11, 10.01, 5.21], [9.17, 8.09, 13.05], [7.99, 3.99, 12.68], [11.55, 5.43, 12.22], [2.51, 4.18, 7.54], [5.94, 3.63, 7.14], [12.42, 7.59, 0.5], [3.64, 12.39, 12.64], [4.54, 5.87, 10.91], [0.59, 6.88, 3.32], [0.03, 4.38, 14.5], [13.9, 1.75, 8.26], [2.59, 1.3, 0.72], [6.72, 14.39, 6.45], [7.07, 13.24, 10.03], [2.17, 7.88, 13.04], [14.24, 12.18, 7.14], [10.75, 14.15, 7.05], [6.08, 9.3, 11.23], [9.69, 0.69, 0.73], [10.87, 11.6, 14.37], [12.39, 0.1, 3.63], [13.6, 0.44, 13.92], [13.38, 10.83, 3.31], [2.32, 2.35, 11.85], [9.11, 12.63, 3.26], [4.5, 7.48, 6.89], [6.03, 3.21, 1.85], [3.35, 10.46, 1.39], [8.24, 6.56, 8.36], [6.1, 6.95, 0.35], [7.48, 10.3, 7.95], [3.15, 4.67, 4.0], [9.57, 4.98, 1.04], [5.48, 14.06, 2.92], [10.85, 0.91, 11.2], [10.22, 3.49, 8.29], [9.61, 8.63, 2.65], [11.31, 10.3, 6.21], [2.84, 0.51, 7.11], [8.94, 2.13, 4.57], [7.3, 6.1, 4.0], [3.69, 11.25, 8.37], [10.91, 7.81, 9.65], [6.62, 11.06, 0.22], [0.68, 13.69, 10.71], [10.78, 11.93, 10.19], [7.0, 2.7, 10.38], [0.03, 11.42, 13.61], [14.38, 7.91, 7.05], [13.07, 9.1, 10.92], [11.22, 6.03, 5.11], [5.86, 10.1, 4.4], [6.65, 0.14, 13.42], [1.54, 13.63, 3.4]]}}, "density": {"method": "The volume that VASP's r²SCAN+rVV10 gave after the learned potential's quench.", "known_error": "It was about 4% under the measured density in 32 chalcogenide glasses and films.", "g_per_cm3": 5.52}, "thermal_conductivity": {"method": "Calculated by the harmonic theory of Allen and Feldman, in r²SCAN+rVV10 without spin, by our plane-wave PAW DFT code. That relaxed the cell's atoms again at its volume, to 0.003 eV/Å, and found its force constants by perturbation theory, at 420 eV and Γ. They were interpolated to 4×4×4 wavevectors. The long-ranged forces of the Born charges are left out in this cell, where the filled and empty levels at that k-point, which may be a defect's, lie within 0.5 eV, and the levels there are smeared by 0.05 eV. A mode's diffusivity sums its couplings to the others by the heat flux, and we gave that sum's delta function a Gaussian's standard deviation of 0.31 meV, which is four spacings of the lower half of the modes. The modes have Bose–Einstein statistics, and the structure is frozen at every temperature. Anharmonicity, the long free paths of sound waves, any electrons' heat and a film's interfaces are left out.", "known_error": "It usually reads low, and it failed its check on changes. For about 35 chalcogenide glasses and films at room temperature, it gave a median of about 0.75 of the measured value, and 0.6 to 1.15 for eight in ten. Most bulk selenides read about 0.7, as did Ge₂Sb₂Te₅, the best-measured film, while one laboratory's films and two Te-rich glasses mostly read high. It followed the changes among bulk Ge–Ga–Se glasses, but among like tellurides it did worse than assuming none. Other temperatures are unchecked, and many such glasses soften or crystallise below 600 K.", "at_300_k_w_per_m_k": 0.17, "along_x_y_and_z_at_300_k_w_per_m_k": [0.203, 0.142, 0.165], "by_temperature_w_per_m_k": {"100 K": 0.159, "150 K": 0.165, "200 K": 0.168, "250 K": 0.169, "300 K": 0.17, "400 K": 0.171, "500 K": 0.171, "600 K": 0.171}}, "notes_on_the_results": {"remarks": ["1 of the 6 melts showed Bragg peaks at first, and ended amorphous only when cooled again, faster.", "1 of the 6 melts ended with crystallites or stacked layers, and is left out."]}, "run_times": ["r²SCAN+rVV10 relaxation, perturbation theory and Allen–Feldman sums in our DFT code (100 atoms): 6,076 s on 16 vCPUs (AMD EPYC)."]}